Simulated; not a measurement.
{"formula": "Cu2In2TeS3", "space_group": "C2", "property": "point defect", "of": {"defect": "S on Te's site"}, "method": {"name": "HSE06 supercell at one k-point, with the atoms held where r²SCAN left them after a search in PBEsol, and corrected for its size", "program": "VASP 6.6.1, with our DFT code for the band gap and the permittivities, and pydefect 0.10.1 for the correction"}, "notes": ["Charges from +2 to −2 were calculated, in a supercell of 48 atoms whose images lie 10.7 Å apart. There, at one mean-value k-point, away from Γ, VASP relaxed 13 defect structures with PBEsol, and then, with r²SCAN, the best at each charge that the defect held. A relaxation stops, often at its first step in the second functional, once it is predicted to gain under 4 meV more in the first or 8 meV in the second, and that gain is counted. One that runs out of steps may have up to 50 meV left. The size correction (after Kumagai and Oba) uses a static permittivity of 11.4 to 12.5 by axis, from our DFT code's perturbation theory with r²SCAN. That functional gives this crystal a direct gap of only 0.34 eV, so the permittivity is a rough one, from a coarse k-mesh that avoids the points of high symmetry.", "An electron that might trap itself beside it wasn't sought. Only the nearest neighbours are listed, so longer bonds may be left out.", "The remaining notes are on the crystal's structure and ground state.", "r²SCAN puts Cu's and Ag's filled d levels too high, so such a compound's gap is typically 0.6 to 1.1 eV too narrow, and can close."], "structure": {"cell": {"a": 12.778, "b": 5.715, "c": 5.678, "beta": 116.22}, "sites": [["Cu", "4c", 0.1382, 0, 0.415], ["In", "4c", 0.1297, 0.4597, 0.8648], ["Te", "2a", 0, 0.7695, 0], ["S", "2b", 0, 0.1974, 0.5], ["S", "4c", 0.2498, 0.7282, 0.7255]], "relaxed_in": "r²SCAN", "starting_structure": "a calculated one from the Open Quantum Materials Database"}, "values": {"host_band_gap_eV": 1.04, "stable_charges": [0], "transition_levels": []}, "ground_state": {"method": "r²SCAN", "program": "our DFT code", "energy_above_hull_meV_per_atom": 29, "magnetic_order": "none"}, "notes_on_the_results": {"notes": ["VASP then ran HSE06 on one of the defect's structures and on the perfect cell, with the atoms held. Those are the states that were stable in r²SCAN or might become so, and the hybrid hasn't tested any other charge. The valence-band top is the perfect cell's highest level, moved by r²SCAN's step from its k-point to the true top, and the gap of 1.0 eV is HSE06's by our DFT code. These values leave out spin–orbit coupling, which narrows the ground state's gap by 0.02 eV.", "The defect is neutral at every Fermi level, with no level found in the gap. No positive state was found to be stable in the gap. No negative state was found to be stable in the gap.", "Counting from the valence-band top, the study from r²SCAN's energies, in the same gap, has no level in the gap.", "At a charge of 0, it has 2 Cu at 2.35 Å and 2 In at 2.51 Å, where Te had 2 Cu at 2.59 Å and 2 In at 2.76 Å."], "on_the_method": {"known_error": "This sort of defect wasn't checked systematically, but donors' levels deeper than 0.1 eV were 0.3 eV from measured ones on average, and anion vacancies' 0.5 eV."}}, "run_times": {"this_property": ["Our DFT code, r²SCAN single point (8 atoms, 48 k-points): 7 s on 4 vCPUs (Intel Xeon 6975P-C).", "Our DFT code, HSE06 single point (8 atoms, 75 k-points): 71 s on 16 vCPUs (AMD EPYC).", "Our DFT code, r²SCAN single point with band energies (8 atoms, 5×5×5 k-mesh, bands at 4 k-points): 12 s on 4 vCPUs (AMD EPYC).", "Our DFT code, r²SCAN DFPT permittivity and Born charges with their ground state (8 atoms, 48 k-points): 5.6 min on 4 vCPUs (Intel Xeon 6975P-C).", "Our DFT code, r²SCAN DFPT Γ-point phonons with their ground state (8 atoms, 48 k-points): 58 min on 4 vCPUs (Intel Xeon 6975P-C).", "pydefect, finite-size charge corrections, 11 runs: 2 to 3 s each on 4 vCPUs (Intel Xeon), summing to 25 s.", "Its runs, timed or not, include those on the perfect crystal, and the semilocal search for the defect's structures."]}}